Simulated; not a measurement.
{"formula": "(C4H4N2)(C4H4O4)", "space_group": "P-1", "property": "band gap", "method": {"name": "HSE06, without phonons or spin–orbit coupling, but for the values that name the coupling", "program": "dft", "known_error": "In our tests on crystals of molecules or rare-gas atoms, HSE06's gap was 2 to 4.6 eV narrower than our G₀W₀'s and 3.8 narrower than one measured band gap, though 0.3 above one edge of absorption."}, "notes": ["Coordinates of k are in the reciprocal axes of the conventional cell."], "structure": {"cell": {"a": 5.031, "b": 6.093, "c": 6.654, "alpha": 85.35, "beta": 83.62, "gamma": 85.47}, "sites": [["C", "2i", 0.0281, 0.1051, 0.4803], ["C", "2i", 0.1066, 0.6954, 0.9892], ["C", "2i", 0.1328, 0.3422, 0.8922], ["C", "2i", 0.2805, 0.1636, 0.3587], ["H", "2i", 0.1087, 0.7614, 0.4636], ["H", "2i", 0.1984, 0.8515, 0.9805], ["H", "2i", 0.2445, 0.2147, 0.8069], ["H", "2i", 0.4961, 0.4074, 0.2703], ["O", "2i", 0.3233, 0.3745, 0.3622], ["O", "2i", 0.4301, 0.0316, 0.2637], ["N", "2i", 0.2374, 0.5377, 0.8814]], "relaxed_in": "r²SCAN+rVV10", "starting_structure": "a measured one from the Crystallography Open Database"}, "values": {"band_gap_eV": 4.4, "gap_type": "indirect", "valence_top_at": "zone-boundary point k = (0.5, 0.5, 0)", "conduction_bottom_at": "zone-boundary point k = (0.5, 0, 0.5)", "least_direct_gap_eV": 4.45, "least_direct_gap_at": "zone-boundary point k = (0.5, 0, 0.5)", "band_gap_with_spin_orbit_eV": 4.4}, "ground_state": {"method": "r²SCAN+rVV10", "program": "dft", "energy_above_hull_meV_per_atom": 248, "band_gap_eV": 3.19, "magnetic_order": "none"}, "notes_on_the_results": {"notes": ["Spin–orbit coupling doesn't change the gap in r²SCAN on this structure, and so is taken not to change HSE06's.", "The remaining notes are on the crystal's structure and ground state.", "Its volume ends 6% smaller than in the measured structure from which it began. The calculation leaves out thermal and zero-point expansion."]}, "run_times": {"this_property": ["HSE06 single point with band energies (22 atoms, 36 k-points, bands at 8 k-points): 13 s on 16 vCPUs (AMD EPYC).", "r²SCAN single point (22 atoms, 48 k-points): 6 s on 4 vCPUs (AMD EPYC).", "r²SCAN single point (22 atoms, 192 k-points): 7 s on 16 vCPUs (AMD EPYC).", "r²SCAN single point with band energies, 2 runs (22 atoms, 48 k-points): 7 s (bands at 185 k-points) and 7 s (bands at 54 k-points) on 16 vCPUs (AMD EPYC).", "r²SCAN+SOC single point with band energies (22 atoms, 48 k-points, with a search for the band edges over many further k-points): 9 s on 16 vCPUs (AMD EPYC).", "Together these used 12 vCPU-minutes.", "Of these, the runs added for a study of the band edges with spin–orbit coupling (methods run: r²SCAN, r²SCAN+SOC) used 8.4 vCPU-minutes.", "A calculation may also rest on runs that weren't added for it."]}}